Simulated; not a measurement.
{"formula": "Tl3BO3", "space_group": "P6_3/m", "property": "band gap", "method": {"name": "HSE06, without phonons or spin–orbit coupling, but for the values that name the coupling", "program": "dft", "known_error": "In our tests on 150 semiconductors to which it gave 1 to 4 eV, HSE06 missed the measured gap by 0.3 eV on average, and was up to about 1 eV too narrow in ionic ones."}, "notes": ["HSE06's band edges were sought on its k-mesh, at points where the ground state's bands lie at or near their edges, and where its own levels pointed to a narrower gap. So a place that symmetry doesn't fix is usually taken from those bands, and is only rough.", "The change that spin–orbit coupling makes to the gap is from HSE06 made self-consistent with it.", "Coordinates of k are in the reciprocal axes of the conventional cell."], "structure": {"cell": {"a": 9.317, "c": 3.737}, "sites": [["Tl", "6h", 0.3567, 0.0588, 0.25], ["B", "2c", "1/3", "2/3", 0.25], ["O", "6h", 0.1621, 0.5906, 0.25]], "relaxed_in": "r²SCAN", "starting_structure": "a measured one from the Crystallography Open Database"}, "values": {"band_gap_eV": 2.1, "gap_type": "indirect", "valence_top_at": "near k = (0, 0, 0.17)", "conduction_bottom_at": "Γ", "least_direct_gap_eV": 2.23, "least_direct_gap_at": "Γ", "band_gap_with_spin_orbit_eV": 2.07, "least_direct_gap_with_spin_orbit_eV": 2.21}, "ground_state": {"method": "r²SCAN", "program": "dft", "energy_above_hull_meV_per_atom": 0, "band_gap_eV": 1.65, "band_gap_with_spin_orbit_eV": 1.63, "magnetic_order": "none"}, "notes_on_the_results": {"notes": ["At their nearest, the two edges' k-points lie 0.28 Å⁻¹ apart."]}, "run_times": {"this_property": ["HSE06 single point with band energies, 2 runs (14 atoms): 9 s (20 k-points, bands at 2 k-points) and 17 s (54 k-points, bands at 4 k-points) on 16 vCPUs (AMD EPYC).", "HSE06+SOC single point with band energies (14 atoms, 20 k-points, bands at 2 k-points): 61 s on 16 vCPUs (AMD EPYC).", "Together these used 23 vCPU-minutes."]}}